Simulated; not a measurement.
{"formula": "Ca2Pt6P", "space_group": "C2/m", "property": "Bader charges", "method": {"name": "r²SCAN, with Bader's analysis of the density", "program": "our DFT code", "known_error": "In our tests on over 100 crystals, our DFT code's and VASP's mean charges of an element differed by 0.01 e in the median, and by about 0.3 e at most, in perchlorates, where our DFT code's match a calculation with all the electrons."}, "notes": ["Sites are numbered by element in the order of the structure's list, and are given only where an element's atoms differ by 0.05 e or more.", "A Bader charge is not an oxidation state: in a salt it's usually smaller, and in an alloy it also counts how the atoms share the space.", "Our own script averages the atoms' charges, and gives any maximum of the density on a bond between two like atoms of a non-metal or metalloid to those atoms.", "Electrons between the atoms, as in an electride, count as an atom's unless the density has a maximum there.", "The values leave out spin–orbit coupling."], "structure": {"cell": {"a": 9.698, "b": 5.589, "c": 5.993, "beta": 105.12}, "sites": [["Ca", "4i", 0.3608, 0, 0.1548], ["Pt", "4i", 0.1175, 0, 0.7031], ["Pt", "8j", 0.1372, 0.2535, 0.3008], ["P", "2a", 0, 0, 0]], "relaxed_in": "r²SCAN", "starting_structure": "a calculated one from the Alexandria database"}, "values": {"mean_charges_e": {"Ca": 1.41, "Pt": -0.51, "P": 0.26}, "charges_of_unlike_sites_e": {"Pt1": -0.47, "Pt2": -0.54}, "mean_basin_volumes_Å3": {"Ca": 11.9, "Pt": 20.1, "P": 12.3}}, "ground_state": {"method": "r²SCAN", "program": "our DFT code", "energy_above_hull_meV_per_atom": 61, "magnetic_order": "none"}, "run_times": {"this_property": ["Our DFT code, r²SCAN single point with Bader charges (9 atoms, 567 k-points): 13 s on 16 vCPUs (AMD EPYC)."]}}